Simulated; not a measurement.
{"formula": "Sr3PdAs2", "space_group": "Pnma", "property": "relaxed structure and formation energy", "method": {"name": "r²SCAN+rVV10", "program": "dft"}, "notes": ["A learned potential took the relaxation's first steps, and DFT finished it. No distortion of lower symmetry was looked for, except any that an order of spins or orbitals brings, so the crystal may be unstable against one.", "The hull is built from a list of measured and predicted phases of these elements, in the same method. Most of those were relaxed by a learned potential and then loosely by DFT, which in a few left the potential's cell as it was.", "In our tests the cohesive energies of 22 transition metals missed by 0.4 eV per atom on average, and a compound carries its elements' errors in proportion.", "A label such as Sr1 counts that element's sites, in the structure's order.", "Our list of phases has no other structure of this formula, so none was compared."], "caution": "Some of these results are doubtful; see the notes after them.", "values": {"formation_energy_eV_per_atom": -1.193, "energy_above_hull_meV_per_atom": 7, "cohesive_energy_eV_per_atom": 3.93, "band_gap_eV": 0.29, "gap_is_direct": false, "least_direct_gap_eV": 0.31, "density_g_per_cm3": 5.22, "volume_Å3_per_atom": 27.54, "magnetic_order": "none", "dimensions_of_bonding": 3, "is_polar": false, "nearest_neighbours_Å": {"Pd–As": 2.65, "Sr–Pd": 3.04}, "neighbours": {"Sr1": "1 Pd at 3.06 Å, 5 As (2 at 3.21, 2 at 3.24 and 1 at 3.34 Å) and 7 Sr at 3.97 to 4.19 Å", "Sr2": "2 Pd at 3.04 Å, 5 As (4 at 3.19 to 3.23 and 1 at 3.91 Å) and 3 Sr (1 at 3.59 and 2 at 3.96 Å)", "Sr3": "3 Pd (1 at 3.14 and 2 at 3.17 Å), 5 As (1 at 3.16, 2 at 3.25 and 2 at 3.29 Å) and 6 Sr at 3.59 to 4.08 Å", "Pd": "3 As (1 at 2.65 and 2 at 2.70 Å) and 6 Sr at 3.04 to 3.17 Å", "As1": "1 Pd at 2.65 Å and 8 Sr (7 at 3.20 to 3.34 and 1 at 3.91 Å)", "As2": "2 Pd at 2.70 Å (113° apart) and 7 Sr at 3.16 to 3.25 Å"}, "lowest_mixture_of_other_formulas": [{"formula": "Sr3As2", "space_group": "Pnma", "share_of_atoms": 0.625, "formation_energy_eV_per_atom": -1.357, "structure_is_by_analogy": true}, {"formula": "SrPdAs", "space_group": "I4_1md", "share_of_atoms": 0.25, "formation_energy_eV_per_atom": -1.079, "structure_is_from": "OQMD"}, {"formula": "SrPd2", "space_group": "Fd-3m", "share_of_atoms": 0.125, "formation_energy_eV_per_atom": -0.652, "structure_is_from": "the Materials Project"}], "energy_above_that_mixture_meV_per_atom": 7}, "structure": {"cell": {"a": 12.199, "b": 4.504, "c": 12.03}, "sites": [["Sr", "4c", 0.0544, 0.25, 0.1243], ["Sr", "4c", 0.2172, 0.25, 0.8047], ["Sr", "4c", 0.3813, 0.25, 0.0528], ["Pd", "4c", 0.1267, 0.25, 0.3674], ["As", "4c", 0.3059, 0.25, 0.4922], ["As", "4c", 0.4822, 0.25, 0.8109]], "relaxed_in": "r²SCAN+rVV10", "before_relaxation": {"source": "a calculated one from the Alexandria database", "space_group": "Pnma", "cell": {"a": 12.304, "b": 4.54, "c": 12.271}, "sites": [["Sr", "4c", 0.0561, 0.25, 0.1249], ["Sr", "4c", 0.2143, 0.25, 0.8079], ["Sr", "4c", 0.3815, 0.25, 0.0525], ["Pd", "4c", 0.1272, 0.25, 0.3673], ["As", "4c", 0.3064, 0.25, 0.4917], ["As", "4c", 0.4803, 0.25, 0.8112]]}}, "notes_on_the_results": {"notes": ["With a gap as narrow as this crystal's, r²SCAN+rVV10 can put the wrong valley lowest, as it does in Ge.", "Through its 5 As, Sr1 shares edges with 11 Sr and 1 Pd, and corners with 11 Sr (Sr–As–Sr 126 to 156°) and 5 Pd. Through its 5 As, Sr2 shares a face with 1 Sr, edges with 7 Sr and 2 Pd, and corners with 16 Sr (Sr–As–Sr 89 to 153°) and 3 Pd. Through its 5 As, Sr3 shares a face with 1 Sr, edges with 8 Sr and 3 Pd, and corners with 13 Sr (Sr–As–Sr 122 to 156°) and 2 Pd. Through its 3 As, Pd shares edges with 6 Sr, and corners with 10 Sr and 2 Pd (Pd–As–Pd 113°).", "The formation energy is relative to fcc Sr (ferromagnetic in r²SCAN+rVV10, unlike the real metal; the moments lower that metal by about 8 meV per Sr atom), fcc Pd (ferromagnetic in r²SCAN+rVV10, unlike the real metal; the moments lower that metal by about 10 meV per Pd atom) and grey As.", "The relaxed crystal is itself among the listed phases, one from Alexandria.", "No moments survive from a start with parallel spins.", "The band gap is indirect, from a point near k = (0, 0, 0.33) to a point near k = (0, 0, 0.12). At their nearest, the two edges' k-points lie 0.11 Å⁻¹ apart. The least direct gap lies at a point near k = (0, 0, 0.13). Here k is in the reciprocal axes of the conventional cell.", "In r²SCAN+rVV10, a gap as narrow as this crystal's is often half the real one, or less."], "on_the_method": {"known_error": "On compounds with a large volume per atom in our tests, it missed measured formation enthalpies by 0.06 eV per atom and volumes by 1.7% on average. Its competing phases and elements may have used any of our builds. Put on one zero, their energies agreed within 0.13 meV per atom in nine of ten, but about one magnetic run in fifty ended in another state."}}, "run_times": {"relaxation_and_ground_state": ["The learned potential PET-MAD, first guess at the structure, which DFT may not use (24 atoms): 10 s on 4 vCPUs (AMD EPYC).", "r²SCAN+rVV10 single point, 4 runs (24 atoms): from 11 s (20 k-points, spin-polarised, light settings) to 24 s (64 k-points) on 16 vCPUs (AMD EPYC), summing to 63 s.", "r²SCAN+rVV10 single point (24 atoms, 20 k-points, light settings): 13 s on 4 vCPUs (AMD EPYC).", "r²SCAN+rVV10 relaxation (24 atoms, 32 k-points, 5 steps): 24 s on 16 vCPUs (AMD EPYC).", "r²SCAN+rVV10 single point with band energies, 4 runs (24 atoms, 32 k-points): from 12 s (bands at 8 k-points) to 26 s (bands at 49 k-points) on 16 vCPUs (AMD EPYC), summing to 68 s.", "Together these used 43 vCPU-minutes."]}}